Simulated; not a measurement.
{"material": "amorphous B₆₂Si₃₈ oxide", "family": "silicate glasses and oxynitrides", "design": {"base": "B", "second": "Si", "second_percent": 38, "third": null, "third_percent": 0, "fourth": null, "fourth_percent": 0, "nitrogen": 0}, "nominal_atomic_percent": {"B": 23.05, "O": 62.83, "Si": 14.13}, "method": "One cell of this glass, which learned potentials quenched from the melt and DFT then relaxed. One cell's values scatter about the glass's. Springs kept the hot anions from pairing. So fast a quench leaves more disorder than a real glass has, and the composition may really crystallise or unmix. VASP then calculated the cells in r²SCAN+rVV10 at one k-point, without spin. A cell counts as relaxed if no force is over 0.15 eV/Å. A learned potential proposes how the ions follow a strain or a field, and directions in which it slides are pinned. That can leave one cell's modulus a fifth too high. The moduli are Voigt's averages, an upper bound. Neighbours are counted within 1.32 times the cation's usual distance to its three nearest anions, and their means are over the cations. The mean bond length averages each kind of bond's median. The formation energy is from the elements' crystals and molecules, whose runs had their own cutoff and k-meshes, with no correction. The electrons' responses are plain r²SCAN's. The spectrum is of independent electrons on a finer mesh, with the empty bands raised by HSE06's shift. Tauc's line is fitted where α is 30,000 to 200,000 per cm, and no gap is given where it ends well below the cells' lowest transitions. The index is at 633 nm, from ε∞ in a finite field, with that spectrum's dispersion.", "check_against_measurements": {"summary": "Against measurements on dense films and bulk glasses of oxides and oxynitrides, this method's mean error, and its root-mean-square error in a change, were: density 1% low and 5% (45 cases); Young's modulus 18% low and 21% (29 cases); index 1% high and 3% (34 cases); dielectric constant κ 3% low and 37% (76 cases); Tauc gap 13% low and 23% (31 cases, and 1 with no value). Over amorphous materials of all sorts, they were 1% high and 2% for 50 bond lengths, and 1% high and 13% for 53 coordination numbers. No formation energy or thermal conductivity was compared.", "properties": {"density": {"bar": "met", "least_change_taken_as_resolved": "12%"}, "Young's modulus": {"bar": "missed, with an error in a change of 21% (23% among films), against a bar of 11% and 64% for predicting no change", "least_change_taken_as_resolved": "26%"}, "refractive index": {"bar": "missed, with an error in a change of 4.1% among films, against a bar of 3.5% and 19% for predicting no change", "least_change_taken_as_resolved": "7%"}, "dielectric constant κ": {"bar": "missed, with an error in a change of 37% (45% among films), against a bar of 15% and 90% for predicting no change", "least_change_taken_as_resolved": "57%"}, "Tauc gap": {"bar": "missed, with an error in a change of 23%, against a bar of 9% and 39% for predicting no change", "least_change_taken_as_resolved": "26%"}, "mean bond length": {"bar": "missed, with an error in a change of 2.7% among films, against a bar of 2% and 22% for predicting no change", "least_change_taken_as_resolved": "4%"}, "mean coordination number": {"bar": "missed, with an error in a change of 13% (15% among films), against a bar of 10% and 69% for predicting no change", "least_change_taken_as_resolved": "17%"}}}, "atoms_in_the_cell": {"B": 24, "O": 64, "Si": 14}, "density_g_per_cm3": 2.126, "youngs_modulus_gpa": 38.52, "mean_coordination": 3.368, "mean_bond_length_angstrom": 1.477, "formation_energy_ev_per_atom": -2.709, "static_dielectric_constant": 4.451, "refractive_index": 1.489, "tauc_gap_ev": 8.204, "bulk_modulus_gpa": 22.685, "shear_modulus_gpa": 15.826, "electronic_dielectric_constant": 2.195, "hse06_gap_between_levels_at_gamma_ev": 7.623, "failures": [], "structure_from_the_learned_potential": {"cubic_cell_side_angstrom": 10.957, "positions_angstrom": {"B": [[2.283, 2.551, 1.797], [9.64, 5.968, 9.711], [10.416, 7.509, 6.56], [2.626, 2.221, 10.45], [3.818, 2.22, 8.188], [7.416, 4.96, 9.737], [1.348, 9.812, 5.44], [2.298, 5.289, 6.44], [8.963, 3.092, 3.379], [6.975, 1.376, 10.21], [3.837, 9.379, 1.177], [5.277, 9.513, 6.738], [8.947, 7.999, 10.895], [6.436, 6.301, 3.365], [1.897, 3.615, 4.745], [0.331, 2.517, 3.233], [6.443, 7.738, 10.65], [10.006, 1.381, 7.632], [7.303, 10.409, 5.556], [5.88, 10.082, 2.503], [5.014, 6.349, 1.183], [3.82, 4.442, 1.914], [5.706, 3.941, 3.577], [7.826, 8.392, 3.264]], "O": [[10.207, 7.405, 5.219], [1.321, 2.526, 10.161], [2.96, 6.432, 6.739], [0.527, 9.769, 1.434], [2.605, 3.835, 2.134], [0.332, 9.681, 4.537], [4.482, 0.763, 5.341], [5.153, 9.554, 1.476], [1.677, 7.679, 0.32], [0.674, 7.663, 2.924], [0.236, 6.6, 7.18], [0.925, 9.698, 9.819], [8.382, 5.738, 9.174], [2.325, 4.849, 5.153], [9.978, 2.219, 3.062], [2.983, 1.937, 0.783], [10.213, 2.226, 8.682], [3.444, 9.494, 10.818], [8.718, 3.563, 4.613], [7.959, 10.019, 8.348], [6.973, 9.427, 2.988], [6.295, 5.1, 4.016], [4.931, 2.789, 7.616], [5.62, 6.685, 2.347], [4.937, 3.888, 2.453], [7.557, 4.526, 0.075], [9.87, 4.417, 6.832], [5.525, 0.365, 2.98], [7.438, 7.158, 3.73], [9.374, 9.284, 10.891], [9.849, 8.426, 7.399], [1.593, 4.529, 7.389], [3.636, 2.292, 9.537], [7.46, 1.887, 0.414], [4.25, 8.655, 6.558], [6.344, 4.576, 8.985], [9.809, 3.156, 0.173], [1.953, 0.064, 5.518], [9.499, 1.864, 6.47], [6.203, 8.534, 9.585], [3.896, 5.551, 1.146], [5.881, 2.778, 4.262], [8.183, 3.517, 2.337], [2.958, 8.972, 2.168], [1.232, 1.927, 2.385], [10.426, 0.683, 10.831], [0.679, 3.468, 4.157], [8.59, 10.051, 5.809], [9.17, 8.666, 3.166], [7.084, 0.693, 5.065], [5.374, 10.285, 7.881], [2.937, 1.546, 7.399], [7.388, 3.438, 6.841], [10.69, 5.203, 9.275], [9.839, 7.004, 10.561], [6.45, 0.124, 10.217], [10.26, 0.038, 7.718], [7.076, 2.058, 9.022], [2.67, 8.125, 8.689], [7.665, 7.667, 0.306], [2.702, 2.542, 4.947], [1.69, 8.749, 6.248], [5.414, 6.897, 0.013], [6.281, 9.521, 5.812]], "Si": [[8.285, 3.246, 0.743], [1.452, 8.46, 1.749], [0.092, 5.086, 7.694], [9.168, 9.868, 7.303], [10.788, 10.091, 0.007], [6.494, 10.002, 9.019], [3.014, 1.223, 5.811], [10.709, 2.144, 10.228], [10.544, 8.347, 3.956], [8.864, 3.334, 6.194], [5.707, 1.185, 4.369], [6.413, 3.221, 8.099], [2.192, 8.709, 10.099], [2.874, 7.998, 7.09]]}}, "structure_relaxed_by_dft": {"cubic_cell_side_angstrom": 10.94, "positions_angstrom": {"B": [[2.273, 2.518, 1.818], [9.642, 5.961, 9.701], [10.405, 7.496, 6.554], [2.625, 2.212, 10.449], [3.805, 2.208, 8.178], [7.398, 4.965, 9.716], [1.334, 9.8, 5.416], [2.313, 5.288, 6.413], [8.936, 3.095, 3.384], [6.955, 1.378, 10.21], [3.843, 9.369, 1.161], [5.268, 9.516, 6.718], [8.925, 7.991, 10.887], [6.416, 6.297, 3.372], [1.903, 3.6, 4.734], [0.313, 2.481, 3.248], [6.423, 7.728, 10.625], [10.007, 1.378, 7.618], [7.308, 10.386, 5.543], [5.884, 10.079, 2.489], [4.995, 6.335, 1.174], [3.807, 4.42, 1.922], [5.697, 3.932, 3.577], [7.814, 8.381, 3.256]], "O": [[10.188, 7.401, 5.212], [1.32, 2.545, 10.174], [2.967, 6.437, 6.704], [0.528, 9.742, 1.436], [2.598, 3.805, 2.158], [0.322, 9.667, 4.507], [4.486, 0.744, 5.345], [5.157, 9.553, 1.461], [1.684, 7.663, 0.309], [0.691, 7.632, 2.92], [0.255, 6.585, 7.16], [0.909, 9.684, 9.805], [8.384, 5.724, 9.166], [2.327, 4.841, 5.127], [9.939, 2.203, 3.067], [2.975, 1.913, 0.798], [10.204, 2.221, 8.675], [3.438, 9.49, 10.788], [8.701, 3.576, 4.615], [7.957, 10.032, 8.329], [6.982, 9.43, 2.972], [6.267, 5.097, 4.027], [4.907, 2.797, 7.602], [5.631, 6.665, 2.322], [4.936, 3.87, 2.445], [7.523, 4.524, 0.07], [9.869, 4.41, 6.832], [5.52, 0.372, 2.977], [7.401, 7.167, 3.755], [9.342, 9.283, 10.882], [9.836, 8.402, 7.404], [1.614, 4.52, 7.368], [3.629, 2.272, 9.529], [7.448, 1.885, 0.432], [4.22, 8.685, 6.537], [6.321, 4.595, 8.957], [9.782, 3.168, 0.172], [1.949, 0.062, 5.494], [9.494, 1.864, 6.457], [6.212, 8.519, 9.547], [3.873, 5.536, 1.154], [5.868, 2.772, 4.269], [8.163, 3.537, 2.34], [2.967, 8.95, 2.154], [1.218, 1.889, 2.398], [10.416, 0.695, 10.828], [0.671, 3.428, 4.173], [8.595, 10.013, 5.79], [9.164, 8.614, 3.123], [7.087, 0.692, 5.061], [5.374, 10.293, 7.86], [2.928, 1.521, 7.392], [7.383, 3.429, 6.845], [10.696, 5.196, 9.267], [9.831, 7.004, 10.552], [6.438, 0.121, 10.207], [10.267, 0.033, 7.695], [7.042, 2.073, 9.027], [2.655, 8.117, 8.661], [7.641, 7.652, 0.309], [2.717, 2.534, 4.943], [1.662, 8.738, 6.233], [5.381, 6.898, 0.002], [6.279, 9.507, 5.8]], "Si": [[8.26, 3.256, 0.749], [1.461, 8.435, 1.744], [0.116, 5.075, 7.686], [9.168, 9.849, 7.292], [10.762, 10.082, 0.016], [6.49, 9.996, 8.998], [3.014, 1.209, 5.8], [10.695, 2.156, 10.224], [10.53, 8.321, 3.934], [8.855, 3.337, 6.191], [5.705, 1.181, 4.37], [6.388, 3.228, 8.089], [2.185, 8.702, 10.07], [2.86, 8.0, 7.062]]}}, "run_times": ["melt and quench on the learned potential PET-MAD-S 1.6 (with VASP's single points, to correct its pressure), 6 runs (97 to 102 atoms): 5,304 to 7,971 s each on 4 vCPUs (AMD EPYC, Intel Xeon).", "r²SCAN+rVV10 relaxation in VASP, 6 runs (97 to 102 atoms): 343 to 566 s each on 16 vCPUs (AMD EPYC, Intel Xeon).", "r²SCAN response to a field in VASP, 4 runs (97 to 102 atoms): 730 to 1,749 s each on 16 vCPUs (AMD EPYC, Intel Xeon).", "r²SCAN+rVV10 force constants in VASP, 4 runs (97 to 102 atoms): 485 to 731 s each on 16 vCPUs (AMD EPYC, Intel Xeon).", "r²SCAN+rVV10 elastic constants in VASP, 5 runs (97 to 102 atoms): 627 to 1,162 s each on 16 vCPUs (AMD EPYC, Intel Xeon).", "HSE06 levels in VASP, 4 runs (97 to 102 atoms): 75 to 159 s each on 16 vCPUs (AMD EPYC, Intel Xeon).", "r²SCAN optical spectrum in VASP, 4 runs (97 to 102 atoms): 345 to 592 s each on 16 vCPUs (AMD EPYC, Intel Xeon).", "r²SCAN response to a field in VASP (again, by damped steps, as the Born charges had missed their sum rule), 2 runs (97 to 102 atoms): 1,609 to 2,321 s each on 16 vCPUs (AMD EPYC).", "r²SCAN+rVV10 elastic constants in VASP, with no result: 656 s on 16 vCPUs (AMD EPYC)."]}